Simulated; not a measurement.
{"formula": "RbDyGeBr6", "space_group": "P312", "property": "refractive index and optical absorption", "method": {"name": "r²SCAN+rVV10 by independent particles, moved to HSE06's gap, without excitons, local fields, phonons or spin–orbit coupling", "program": "our DFT code", "known_error": "We have no test with 4f electrons held in the core, and in our tests on 54 other crystals with direct gaps over 1.2 eV, it missed the refractive index measured below the gap by 3% on average."}, "notes": ["The 4f electrons of Dy are held in the core, so every transition from or to them is missing, and the real crystal can absorb light below these onsets.", "The onsets rest on HSE06's gap, which is too narrow in such halides, and leave out excitons, which lower a real edge and so take back part of that error. In our tests on five, that gap lay from 1.5 eV under the measured edge of absorption to 0.3 above it.", "Coordinates of k are in the reciprocal axes of the conventional cell.", "The remaining notes are on the crystal's structure and ground state.", "Dy is calculated as trivalent, with its 4f electrons held in the core, so their moment and levels are left out. Its PAW file is pslibrary's, regenerated with an added f projector that was set by agreement with VASP.", "The gap in r²SCAN+rVV10 is usually too narrow, but the 4f levels that are left out, above all Pr's and Tb's, can really lie inside a wide gap, and make the real one narrower still."], "structure": {"cell": {"a": 7.253, "c": 7.167}, "sites": [["Rb", "1a", 0, 0, 0], ["Dy", "1d", "1/3", "2/3", 0.5], ["Ge", "1f", "2/3", "1/3", 0.5], ["Br", "6l", 0.0009, 0.3764, 0.2744]], "relaxed_in": "r²SCAN+rVV10", "starting_structure": "a calculated one from the Alexandria database"}, "values": {"refractive_index_at_long_wavelengths": 1.92, "electronic_permittivity": 3.67, "refractive_index_at_589_nm": 1.99, "refractive_index_at_589_nm_by_polarisation": {"across c": 2.0, "along c": 1.95}, "birefringence_at_long_wavelengths": 0.043, "birefringence_at_589_nm": 0.058, "abbe_number": 18, "onset_of_direct_absorption_at_1_per_μm_eV": 4.35, "onset_above_band_gap_eV": 0.0, "onset_of_direct_absorption_at_10_per_μm_eV": 4.44, "direct_absorption_at_589_nm_per_μm": 0, "efficiency_of_an_ideal_solar_cell_0.5_μm_thick_by_direct_absorption_percent": 0.0}, "ground_state": {"method": "r²SCAN+rVV10", "program": "our DFT code", "energy_above_hull_meV_per_atom": 27, "magnetic_order_without_4f_moments": "none"}, "notes_on_the_results": {"notes": ["Every transition is moved up by 0.58 eV, which makes the least direct gap 4.35 eV, as in HSE06. That is also its band gap.", "The transition across r²SCAN+rVV10's least direct gap, at a point near k = (0.67, −0.33, 0.25), is allowed: its Kane energy 2|p|²/m is 2.09 eV, as a mean over polarisations (3.1 across c and 0.00 along c).", "Some polarisation reaches 1 per μm at 4.35 eV, and at 4.53 eV all of them do, a spread of 0.17 eV. By axis, it is first reached at 4.35 eV across c and 4.53 eV along c.", "Up to 11 eV, the mean ε₂, smoothed by 0.1 eV, has peaks of 6.8 at 4.8 eV, 5.9 at 6.6 eV, 3.9 at 8.1 eV and 3.1 at 9.3 eV."]}, "run_times": {"this_property": ["Our DFT code, HSE06 single point with band energies (9 atoms, 3×3×3 k-mesh, bands at 6 k-points): 2.6 min on 16 vCPUs (Intel Xeon).", "Our DFT code, r²SCAN+rVV10 single point with independent-particle optics (9 atoms, 4×4×4 k-mesh, 99 bands, k·p interpolation between the k-points): 44 s on 4 vCPUs (Intel Xeon).", "Our DFT code, r²SCAN+rVV10 single point with independent-particle optics (9 atoms, 4×4×4 k-mesh, 1 k-point for the optics, 32 empty bands): 27 s on 4 vCPUs (Intel Xeon).", "Together these used 47 vCPU-minutes."]}}